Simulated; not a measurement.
{"formula": "RaBi2O4", "space_group": "C2/m", "property": "refractive index and optical absorption", "method": {"name": "r²SCAN+rVV10 by independent particles, moved to HSE06's gap, without excitons, local fields, phonons or spin–orbit coupling", "program": "dft", "known_error": "In our tests on 54 crystals with direct gaps over 1.2 eV, it missed the refractive index measured below the gap by 3% on average, while Abbe numbers were about a quarter too high, and absorption near the edge was often only half the measured."}, "notes": ["Local fields would lower the index and the absorption most for light polarised perpendicular to its layers. In our tests on four layered semiconductors, that index less the one within the layers was 0.2 to 0.6 too high, so a large birefringence may be half the real one, and a small one many times too small or of the wrong sign. If p, d or f levels of Bi form a band edge, spin–orbit coupling mixes them, which can brighten a weak or forbidden transition, though not one that parity forbids, and can shrink the spread between polarisations.", "The onsets share the error of HSE06's gap. In our tests on 56 compounds of Tl, Pb or Bi, HSE06 without spin–orbit coupling missed the measured gap by 0.5 eV on average, and was usually too wide.", "Coordinates of k are in the reciprocal axes of the conventional cell.", "The remaining notes are on the crystal's structure and ground state.", "Nearly all the compounds of Ra from which the hull is built are copies of like elements' compounds, so a missing competing phase is likelier than usual.", "Without spin–orbit coupling, a wide gap in r²SCAN+rVV10 of an oxide of Bi is typically within about 10% of the measured edge of absorption.", "With spin–orbit coupling a gap in r²SCAN+rVV10 is usually too narrow, so it needn't be nearer the real one than the gap without."], "caution": "Some of these results are doubtful; see the notes after them.", "structure": {"cell": {"a": 19.815, "b": 4.47, "c": 6.186, "beta": 90.95}, "sites": [["Ra", "4i", 0.2309, 0, 0.2685], ["Bi", "4i", 0.0974, 0, 0.8204], ["Bi", "4i", 0.4316, 0, 0.7394], ["O", "4i", 0.0815, 0, 0.164], ["O", "4i", 0.1994, 0, 0.8396], ["O", "4i", 0.3405, 0, 0.5834], ["O", "4i", 0.404, 0, 0.0708]], "relaxed_in": "r²SCAN+rVV10", "starting_structure": "a guess, made by putting other elements into another crystal's structure, with its cell estimated from like compounds, by learned potentials and a fit to DFT's volumes"}, "values": {"refractive_index_at_long_wavelengths": 2.16, "electronic_permittivity": 4.66, "refractive_index_at_589_nm": 2.24, "refractive_index_at_589_nm_by_polarisation": {"at 28° from a": 2.19, "at 29° from c": 2.21, "along b": 2.31}, "birefringence_at_long_wavelengths": 0.094, "birefringence_at_589_nm": 0.119, "abbe_number": 19, "onset_of_direct_absorption_at_1_per_μm_eV": 3.88, "onset_above_band_gap_eV": 0.19, "onset_of_direct_absorption_at_10_per_μm_eV": 4.18, "direct_absorption_at_589_nm_per_μm": 0, "efficiency_of_an_ideal_solar_cell_0.5_μm_thick_by_direct_absorption_percent": 0.3}, "ground_state": {"method": "r²SCAN+rVV10", "program": "dft", "energy_above_hull_meV_per_atom": 0, "magnetic_order": "none"}, "notes_on_the_results": {"notes": ["Every transition is moved up by 0.68 eV, which makes the least direct gap 3.70 eV, as in HSE06. That is also its band gap, to within 0.02 eV.", "The transition across r²SCAN+rVV10's least direct gap, at a point near k = (0.05, 0.34, −0.5), is weak: its Kane energy 2|p|²/m is 0.29 eV, as a mean over polarisations. The first transition at that point whose mean Kane energy is 1 eV or more lies 0.49 eV higher.", "Some polarisation reaches 1 per μm at 3.73 eV, and at 4.18 eV all of them do, a spread of 0.45 eV. The first polarisation lies along a and the last at 26° from c, 66° apart.", "Up to 11 eV, the mean ε₂, smoothed by 0.1 eV, has peaks of 5.6 at 6.0 eV and 5.5 at 8.0 eV.", "Spin–orbit coupling, which is left out, narrows the least direct gap by 0.15 eV, and may move the onsets by as much.", "The remaining notes are on the crystal's structure and ground state.", "The crystal's relaxation moved far from the starting structure."]}, "run_times": {"this_property": ["HSE06 single point with band energies (14 atoms, 25 k-points, bands at 10 k-points): 14 s on 16 vCPUs (AMD EPYC).", "r²SCAN+rVV10 single point with independent-particle optics, 2 runs (14 atoms, 64 k-points): 79 s (1 k-point for the optics, 36 empty bands) and 6.6 min (64 empty bands, k·p interpolation between the k-points) on 4 vCPUs.", "Together these used 35 vCPU-minutes."]}}